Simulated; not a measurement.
{"formula": "La3YCu2O8", "space_group": "P4mm", "property": "Bader charges", "method": {"name": "r²SCAN+U (U = 3 eV on Cu), with Bader's analysis of the density", "program": "our DFT code", "known_error": "In our tests on over 100 crystals, our DFT code's and VASP's mean charges of an element differed by 0.01 e in the median, and by about 0.3 e at most, in perchlorates, where our DFT code's match a calculation with all the electrons."}, "notes": ["Sites are numbered by element in the order of the structure's list, and are given only where an element's atoms differ by 0.05 e or more.", "A Bader charge is not an oxidation state: in a salt it's usually smaller, and in an alloy it also counts how the atoms share the space.", "Our own script averages the atoms' charges, and gives any maximum of the density on a bond between two like atoms of a non-metal or metalloid to those atoms.", "The remaining notes are on the crystal's structure and ground state.", "In our tests on ten oxides and oxychlorides of divalent Cu, the gap in r²SCAN with a U missed measured ones by 0.4 eV on average, and was from 1.0 too narrow to 0.4 too wide.", "r²SCAN+U can choose the wrong magnetic order, or give one to a crystal that really has none."], "structure": {"cell": {"a": 3.96, "c": 12.367}, "sites": [["La", "1a", 0, 0, 0], ["La", "1a", 0, 0, 0.3033], ["La", "1b", 0.5, 0.5, 0.5125], ["Y", "1b", 0.5, 0.5, 0.8046], ["Cu", "1a", 0, 0, 0.6673], ["Cu", "1b", 0.5, 0.5, 0.1518], ["O", "2c", 0.5, 0, 0.1514], ["O", "2c", 0.5, 0, 0.4077], ["O", "2c", 0.5, 0, 0.6648], ["O", "2c", 0.5, 0, 0.8952]], "relaxed_in": "r²SCAN+U (U = 3 eV on Cu)", "starting_structure": "a guess, made by putting other elements into another crystal's structure, and relaxing or resizing it with learned potentials"}, "values": {"mean_charges_e": {"La": 2.1, "Y": 2.23, "Cu": 1.04, "O": -1.33}, "charges_of_unlike_sites_e": {"O1": -1.27, "O2": -1.35, "O3": -1.3, "O4": -1.39}, "mean_basin_volumes_Å3": {"La": 17.7, "Y": 12.5, "Cu": 12.1, "O": 13.0}}, "ground_state": {"method": "r²SCAN+U", "program": "our DFT code", "energy_above_hull_meV_per_atom": 18, "magnetic_order": "antiferromagnetic"}, "run_times": {"this_property": ["Our DFT code, r²SCAN+U single point with Bader charges (28 atoms, 100 k-points, spin-polarised): 81 s on 16 vCPUs (AMD EPYC)."]}}